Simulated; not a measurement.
{"formula": "ZrSe3", "space_group": "P2_1/m", "property": "Seebeck coefficient against doping and temperature", "of": {"carriers": "holes"}, "method": {"name": "Boltzmann equation at a constant relaxation time, on r²SCAN's bands with spin–orbit coupling and without rVV10", "program": "The DFT code and BoltzTraP2 26.3.1", "known_error": "In our tests on 18 doped crystals with gaps under 1 eV in r²SCAN, it missed 76 measured coefficients by 24 μV/K in the median, and nine in ten by under 100. Our checks add no k-points between the lines that a note describes, so a value can occasionally be off by several times what they show, above all where many bands cross near an edge, as in a supercell."}, "notes": ["The undoped values hang on the gap, and the coefficient above all on the assumption that electrons and holes have the same relaxation time. At 300 K they hold only for a perfect crystal, since a real one's defects can outnumber so few carriers.", "Each mass is that of one parabolic band with as many holes and the same conductivity or Seebeck coefficient. Those are of the holes alone, and count the undoped crystal's own among them.", "While one sign of carrier conducts, the coefficient depends on how the relaxation time changes with energy, and not on its length. The second set of values has scattering in proportion to the density of states, which in doped crystals missed measurements by more, nearly always falling short, and sometimes had the wrong sign.", "The highest power factor is sought among the dopings of 10¹⁷ to 10²¹ per cm³ that give the coefficient the carriers' own sign, and leave the Fermi level within 0.5 eV of the gap.", "Doping only moves the Fermi level in the static crystal's bands, which is crude at 10²¹ per cm³. Phonon drag and polarons are left out, and whether the crystal can be so doped or so heated isn't calculated."], "caution": "Some of these results are doubtful; see the notes after them.", "structure": {"cell": {"a": 5.438, "b": 3.762, "c": 9.494, "beta": 97.56}, "sites": [["Zr", "2e", 0.2144, 0.25, 0.3435], ["Se", "2e", 0.0445, 0.25, 0.8267], ["Se", "2e", 0.6141, 0.25, 0.8326], ["Se", "2e", 0.737, 0.25, 0.4456]], "relaxed_in": "r²SCAN+rVV10", "starting_structure": "a measured one from the Crystallography Open Database"}, "values": {"net_doping_per_cm3": [1e+18, 1e+19, 1e+20, 1e+21], "seebeck_coefficient_microvolt_per_K": {"300 K": [520, 325, 146, 37], "600 K": [208, 402, 219, 73], "900 K": [-186, 74, 261, 108]}, "seebeck_coefficient_with_scattering_by_density_of_states_microvolt_per_K": {"300 K": [452, 260, 103, 8], "600 K": [250, 352, 172, 28], "900 K": [-132, 95, 209, 51]}, "seebeck_coefficient_by_axis_microvolt_per_K": {"best conducting": {"300 K": [521, 326, 146, 34], "600 K": [576, 409, 217, 71], "900 K": [-486, 424, 267, 107]}, "second": {"300 K": [516, 324, 160, 58], "600 K": [-492, 356, 245, 87], "900 K": [443, -420, 215, 108]}, "third": {"300 K": [512, 315, 125, 29], "600 K": [406, 384, 196, 73], "900 K": [151, 300, 253, 122]}}, "conductivity_over_relaxation_time_1e18_per_ohm_m_s": {"300 K": [0.044, 0.43, 4.0, 26], "600 K": [0.063, 0.36, 3.4, 25], "900 K": [0.64, 0.63, 3.0, 24]}, "conductivity_over_relaxation_time_by_axis_1e18_per_ohm_m_s": {"best conducting": {"300 K": [0.11, 1.1, 10, 63], "600 K": [0.12, 0.91, 8.7, 61], "900 K": [1.3, 1.0, 7.6, 58]}, "second": {"300 K": [0.011, 0.11, 1.0, 11], "600 K": [0.064, 0.11, 1.0, 10], "900 K": [0.58, 0.78, 1.1, 9.3]}, "third": {"300 K": [0.0094, 0.093, 0.8, 3.3], "600 K": [0.0097, 0.067, 0.6, 3.4], "900 K": [0.057, 0.08, 0.49, 3.4]}}, "undoped_seebeck_coefficient_microvolt_per_K": {"300 K": -290, "600 K": -233, "900 K": -214}, "undoped_seebeck_coefficient_with_scattering_by_density_of_states_microvolt_per_K": {"300 K": null, "600 K": -142, "900 K": -159}, "undoped_seebeck_coefficient_by_axis_microvolt_per_K": {"best conducting": {"300 K": -1064, "600 K": -633, "900 K": -488}, "second": {"300 K": 1060, "600 K": 598, "900 K": 442}, "third": {"300 K": 32, "600 K": 111, "900 K": 125}}, "undoped_conductivity_over_relaxation_time_1e18_per_ohm_m_s": {"300 K": 9e-05, "600 K": 0.06, "900 K": 0.66}, "undoped_conductivity_over_relaxation_time_by_axis_1e18_per_ohm_m_s": {"best conducting": {"300 K": 0.00016, "600 K": 0.12, "900 K": 1.4}, "second": {"300 K": 9.1e-05, "600 K": 0.054, "900 K": 0.54}, "third": {"300 K": 1.5e-05, "600 K": 0.0066, "900 K": 0.056}}, "undoped_carriers_of_each_sign_per_cm3": {"300 K": 790000000000000.0, "600 K": 5.7e+17, "900 K": 6.6e+18}, "fermi_level_below_the_valence_band_top_eV": {"300 K": [-0.09, -0.03, 0.05, 0.25], "600 K": [-0.23, -0.12, 0.01, 0.24], "900 K": [-0.26, -0.21, -0.05, 0.22]}, "conductivity_mass_in_electron_masses": {"300 K": [0.65, 0.65, 0.71, 1.1], "600 K": [0.78, 0.78, 0.82, 1.1], "900 K": [0.91, 0.91, 0.94, 1.2]}, "seebeck_mass_in_electron_masses": {"300 K": [1.2, 1.2, 1.3, 1.2], "600 K": [1.2, 1.2, 1.2, 1.3], "900 K": [1.2, 1.2, 1.2, 1.3]}, "highest_power_factor_over_relaxation_time_1e10_W_per_m_K2_s": {"300 K": 8.4, "600 K": 18, "900 K": 29}, "doping_at_that_power_factor_per_cm3": {"300 K": 9e+19, "600 K": 2e+20, "900 K": 5e+20}, "seebeck_coefficient_at_that_power_factor_microvolt_per_K": {"300 K": 154, "600 K": 163, "900 K": 150}, "gap_of_these_bands_eV": 0.56}, "ground_state": {"method": "r²SCAN+rVV10", "program": "dft", "energy_above_hull_meV_per_atom": 0, "magnetic_order": "none"}, "notes_on_the_results": {"notes": ["The undoped crystal's own electrons and holes change the coefficient by 10 μV/K or more up to 10¹⁸ per cm³ at 600 K and up to 10¹⁹ at 900 K, and the second set's often at heavier doping and lower temperature too. Those values, of which some even have their sign reversed, hang on the gap, and on giving electrons and holes the same relaxation time. r²SCAN usually makes a gap too narrow. HSE06 gives these bands a gap of 0.93 eV.", "The bands have a gap of 0.56 eV, against a gap of 0.62 eV without spin–orbit coupling.", "Within 0.3 eV of their top, the valence bands have maxima at Γ (one valley) and at Γ (one valley, 0.20 eV lower).", "The sums count the calculated bands' states within 1.2 eV of the band edges, with BoltzTraP2's limit on the Fermi function's argument (fd._FD_XMAX) set to 60. For the second set, our script finds the mean squared velocity at each energy in bins of 0.005 meV, on up to eight randomly shifted k-meshes.", "BoltzTraP2 interpolated the bands from 1,267 k-points that symmetry leaves distinct, and misses further points near the edges by about 1 meV. The crystal's lattice planes lie up to 9.4 Å apart, so each k-point near a band edge was put on a line of 12 across the zone, at right angles to those planes. As a check, the sums were repeated with lines of half as many, and with a Fourier series that is smoother from one line to the next, each time with other random shifts. That changes the given tables of Seebeck coefficients and conductivities by 5% or less, with a coefficient's size taken as at least 86 μV/K and at most 500. Any that it changes by over 5%, or doesn't give, is null, as is an axis's coefficient wherever its conductivity is. So is any mass or power factor that rests on one, or itself changes by over 10%, or whose best doping isn't settled.", "The values without an axis are for grains of all orientations side by side. In so low a symmetry the axes are the conductivity's principal ones, which are found anew at each doping and temperature. It can conduct under 5% as well along the third as it does at best, so the coefficient there is of little use, and a few carriers of the other sign can set it.", "The remaining notes are on the crystal's structure and ground state.", "At its size, the gap in r²SCAN+rVV10 is typically 20 to 40% too narrow, by our tests, and can be under half the real one."]}, "run_times": {"this_property": ["r²SCAN single point, 2 runs (8 atoms): 4 s (48 k-points) and 11 s (210 k-points) on 4 vCPUs (AMD EPYC).", "r²SCAN single point with band energies (8 atoms, 120 k-points, bands at 191 k-points): 12 s on 16 vCPUs (Intel Xeon).", "r²SCAN single point with band energies, 3 runs (8 atoms, 120 k-points): from 8 s (bands at 11 k-points) to 12 s (bands at 19 k-points) on 4 vCPUs (AMD EPYC), summing to 30 s.", "r²SCAN+SOC single point with band energies, 4 runs (8 atoms, 120 k-points): from 42 s (bands at 64 k-points) to 2.5 min (bands at 253 k-points) on 16 vCPUs (AMD EPYC), summing to 5.8 min.", "r²SCAN+SOC single point with band energies, 3 runs (8 atoms, 120 k-points): from 11 min to 16 min (both of those: bands at 215 k-points) on 4 vCPUs (Intel Xeon), summing to 40 min.", "BoltzTraP2, band interpolation and Boltzmann transport, 3 runs (8 atoms, 11 bands): from 81 s to 2.2 min (both of those: 1,267 irreducible k-points) on 4 vCPUs (AMD EPYC), summing to 5.7 min.", "BoltzTraP2, band interpolation and search for valleys (8 atoms, 11 bands, 629 irreducible k-points): 30 s on 4 vCPUs (AMD EPYC).", "Together these used 4.7 vCPU-hours."]}}